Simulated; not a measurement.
{"formula": "La3SbN", "space_group": "P6_3/mmc", "property": "orbital make-up of the electronic states", "method": {"name": "r²SCAN+rVV10, with Löwdin's projections of the states", "program": "our DFT code", "known_error": "In our tests on 61 crystals, our DFT code and VASP agreed within 0.05 eV on a centre and 1 point on a share nine times in ten, but another choice of orbitals often changes a share by 10 to 60% of itself, and typically moves a centre by 0.1 eV, or by 0.3 for an early metal's d and 0.7 for a metal's p."}, "notes": ["Our DFT code projects the states on free atoms' orbitals, made orthogonal by Löwdin's method, and our own script averages over energy, so counts and shares are approximate.", "A shell's centre is the mean energy of the middle 80% of its filled states, over all its element's atoms, and its marks are the means around their 10% and 90% points. Its count includes its share of the bonds, so a formally empty shell has one too.", "What a shell has below the lowest energy that is counted, as in the 2s bands of N, O and F, is left out, so its count can be short.", "Energies are from the Fermi level, and states are counted down to −12 eV, or −17 for Sb 5s. A shell may have gaps between its marks, so its centre is a mean and needn't be a level. Weight in a distant band can pull a mark far out, and the centre too.", "Densities of states are of both spins, and are converged to about 5%, except beside narrow peaks and in dips. Those at the Fermi level are averaged over about 0.1 eV, so beside a steep edge they take in its tail.", "The rest of the states lies in shells that aren't named, such as most elements' outer s, or in no orbital, as between the atoms. Most metals' empty p shells aren't projected on, so their neighbours' counts and shares take in part of that weight.", "The d shell of La is wide enough to take in part of the neighbours' states, so its weight in the filled states and at the Fermi level can be too high.", "The f shell of La is empty in the free atom, so its count is mixed in from other states, and its weight in the filled states and at the Fermi level depends much on the projection.", "These states are calculated without spin–orbit coupling, which would split Sb 5p."], "caution": "The crystal's structure or ground state is in some doubt; see the notes after the results.", "structure": {"cell": {"a": 7.067, "c": 5.951}, "sites": [["La", "6h", 0.8347, 0.6694, 0.25], ["Sb", "2c", "1/3", "2/3", 0.25], ["N", "2a", 0, 0, 0]], "relaxed_in": "r²SCAN+rVV10", "starting_structure": "a calculated one from the Alexandria database"}, "values": {"filled_shells": {"La 5d": {"electrons_per_atom": 2.0, "centre_eV": -2.13, "lower_mark_eV": -4.8, "upper_mark_eV": -0.2}, "La 4f": {"electrons_per_atom": 0.2, "centre_eV": -2.09, "lower_mark_eV": -3.9, "upper_mark_eV": -0.2}, "Sb 5s": {"electrons_per_atom": 1.5, "centre_eV": -9.46, "lower_mark_eV": -9.6, "upper_mark_eV": -9.2}, "Sb 5p": {"electrons_per_atom": 3.6, "centre_eV": -2.73, "lower_mark_eV": -3.7, "upper_mark_eV": -2.1}, "N 2p": {"electrons_per_atom": 3.8, "centre_eV": -3.51, "lower_mark_eV": -4.1, "upper_mark_eV": -2.4}}, "states_at_the_fermi_level_per_eV_per_atom": 0.6, "mean_states_per_eV_per_atom_in_ranges_from_the_fermi_level": {"−1.5 to 0 eV": 0.4, "−0.3 to 0 eV": 0.75, "0 to 0.3 eV": 0.63, "0 to 1.5 eV": 0.95}, "shares_at_the_fermi_level_percent": {"La 5d": 78, "La 4f": 9, "Sb 5p": 3, "N 2p": 3, "the rest": 6}, "states_at_the_fermi_level_per_eV_per_atom_of_its_element": {"La 5d": 0.78, "La 4f": 0.094, "Sb 5s": 0.01, "Sb 5p": 0.1, "N 2p": 0.077}}, "ground_state": {"method": "r²SCAN+rVV10", "program": "our DFT code", "energy_above_hull_meV_per_atom": 20, "magnetic_order": "ferromagnetic", "kind_of_order_is_decided_in_this_method": false}, "notes_on_the_results": {"notes": ["Within 1.5 eV of the Fermi level the density of states, per eV and atom and averaged over about 0.1 eV, is highest (1.31) at the upper end of that range. Unaveraged, it is under 0.002, as in a gap or a very light band, from about −1.57 to −1.22 eV.", "The remaining notes are on the crystal's structure and ground state.", "The magnetic order is undecided, since a rougher run with opposed spins, which are slight within the atomic spheres, ended near or below parallel spins and wasn't followed up. DFT often gives a metal weak moments that the real one lacks, so this one's may not be real."]}, "run_times": {"this_property": ["Our DFT code, r²SCAN+rVV10 single point with density of states (10 atoms, 6×6×6 k-mesh, 11×11×11 k-mesh for the density of states, spin-polarised): 45 s on 16 vCPUs (AMD EPYC)."]}}